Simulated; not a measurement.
{"formula": "Ac3FeGa2O9", "space_group": "P-3m1", "property": "effective masses", "method": {"name": "r²SCAN+U without spin–orbit coupling or phonons, as the bare bands' conductivity masses, averaged over each edge's carriers at 300 K", "program": "The DFT code and BoltzTraP2 26.3.1", "known_error": "We have no test on magnets or on bands as narrow as its electrons', whose masses depend strongly on the functional and the U, and whose real carriers often hop as small polarons."}, "notes": ["A carrier's mass is the harmonic mean over directions.", "The distance to the next band is the least at one k-point, among the states within 0.1 eV of the edge.", "The masses are averaged over magnetic domains.", "The moments are held in their order, which a real crystal may have lost at 300 K. Another order, even of nearly the same energy, can halve or double a heavy mass.", "These masses can depend strongly on the U, and with the same U two codes differed by a quarter in one of our tests. Real carriers in such a crystal may hop as small polarons, which are left out.", "The remaining notes are on the crystal's structure and ground state.", "In our tests on oxides, the gap in r²SCAN with a U missed measured ones by 0.5 eV on average, and was about as often too wide as too narrow.", "r²SCAN+U can choose the wrong magnetic order, or give one to a crystal that really has none."], "caution": "The crystal's structure or ground state is in some doubt; see the notes after the results.", "values": {"electron_mass_mₑ": 5.4, "electron_masses_by_direction_mₑ": {"in the ab plane": 4.0, "along c": 20}, "electron_density_of_states_mass_mₑ": 7.1, "effective_density_of_conduction_states_at_300_K_per_cm3": 4.7e+20, "distance_to_the_next_conduction_band_of_its_spin_eV": 0.04, "hole_mass_mₑ": 1.1, "hole_masses_by_direction_mₑ": {"in the ab plane": 0.99, "along c": 1.2}, "hole_density_of_states_mass_mₑ": 2.3, "effective_density_of_valence_states_at_300_K_per_cm3": 8.6e+19, "distance_to_the_next_valence_band_of_its_spin_eV": 0.28}, "structure": {"cell": {"a": 5.598, "c": 6.855}, "sites": [["Fe", "1a", 0, 0, 0], ["Ga", "2d", "1/3", "2/3", 0.3344], ["Ac", "1b", 0, 0, 0.5], ["Ac", "2d", "1/3", "2/3", 0.8326], ["O", "3f", 0.5, 0, 0.5], ["O", "6i", 0.1681, 0.8319, 0.1687]], "relaxed_in": "r²SCAN+U (U = 2.5 eV on Fe)", "starting_structure": "a calculated one from the Alexandria database"}, "ground_state": {"method": "r²SCAN+U", "program": "dft", "energy_above_hull_meV_per_atom": 10, "magnetic_order": "antiferromagnetic"}, "notes_on_the_results": {"notes": ["The magnetic cell is twice as large as the crystal's primitive cell. That folds the bands, so the next band can be the same one, brought from another wavevector.", "The remaining notes are on the crystal's structure and ground state.", "A non-collinear magnetic order, of which none was calculated, is likely to be lower."]}, "run_times": {"this_property": ["r²SCAN+U single point with band energies, 6 runs (30 atoms, 144 k-points, spin-polarised): from 1.8 min (bands at 1 k-point) to 8.3 min (bands at 245 k-points) on 16 vCPUs (Intel Xeon), summing to 32 min.", "BoltzTraP2, band interpolation and Boltzmann transport (30 atoms, 10 bands, 497 irreducible k-points): 5 s on 4 vCPUs (AMD EPYC).", "Together these used 8.6 vCPU-hours."]}}